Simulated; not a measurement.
{"formula": "Mn2NiGe", "space_group": "F-43m", "property": "plasma frequency and Fermi velocity", "method": {"name": "r²SCAN", "program": "The DFT code and BoltzTraP2 26.3.1", "known_error": "In our tests on 28 metals, its plasma frequencies missed the measured ones by 13% in the median and were mostly too high, most of all in the magnets Fe and FeSn, at 1.7 and 2.6 times the measured."}, "notes": ["BoltzTraP2 interpolated the bands from 145 irreducible k-points. The sums over the Fermi surface are at 300 K, without spin–orbit coupling. The plasma frequency is Drude's, unscreened. All electrons are taken to have one mean free path λ, which isn't calculated. Correlations that make electrons heavier are left out.", "These are the figures of the magnetic order that is given, and can change much with that order.", "The remaining notes are on the crystal's structure and ground state.", "r²SCAN can give a metal moments that are too large, or that the real one lacks, and can choose the wrong order.", "r²SCAN's large moments on Mn made several metals' volumes over 5% too large in our tests."], "values": {"plasma_frequency_eV": 3.56, "rms_fermi_velocity_1e5_m_per_s": 3.46, "resistivity_times_mean_free_path_1e-16_ohm_m2": 14.5, "spin_polarisation_of_current_percent": -7}, "structure": {"cell": {"a": 5.91}, "sites": [["Mn", "4a", 0, 0, 0], ["Mn", "4c", 0.25, 0.25, 0.25], ["Ni", "4b", 0.5, 0.5, 0.5], ["Ge", "4d", 0.75, 0.75, 0.75]], "relaxed_in": "r²SCAN", "starting_structure": "a calculated one from the Open Quantum Materials Database"}, "ground_state": {"method": "r²SCAN", "program": "dft", "energy_above_hull_meV_per_atom": 77, "magnetic_order": "ferrimagnetic"}, "notes_on_the_results": {"notes": ["The mean plasma frequency is 2.43 eV for the majority spin and 2.60 eV for the minority spin, which add in squares. In these sums the two spins have 0.23 and 0.30 states per eV and atom, with root-mean-square velocities of 3.59 and 3.36 × 10⁵ m/s. With one relaxation time, the current's spin polarisation is 7%, in favour of the minority spin."]}, "run_times": {"this_property": ["r²SCAN single point with band energies, 3 runs (4 atoms, 16×16×16 k-mesh, spin-polarised): from 21 s (bands at 56 k-points) to 43 s (bands at 320 k-points) on 4 vCPUs (Intel Xeon), summing to 89 s.", "BoltzTraP2, band interpolation and Boltzmann transport, 2 runs (4 atoms, 8 bands): 8 s (56 irreducible k-points) and 9 s (145 irreducible k-points) on 4 vCPUs (Intel Xeon).", "Together these used 7.1 vCPU-minutes."]}}